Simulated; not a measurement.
{"formula": "Mg3Ru2", "space_group": "P4_132", "property": "Bader charges", "method": {"name": "r²SCAN, with Bader's analysis of the density", "program": "our DFT code", "known_error": "In our tests on over 100 crystals, our DFT code's and VASP's mean charges of an element differed by 0.01 e in the median, and by about 0.3 e at most, in perchlorates, where our DFT code's match a calculation with all the electrons."}, "notes": ["A Bader charge is not an oxidation state: in a salt it's usually smaller, and in an alloy it also counts how the atoms share the space.", "Our own script averages the atoms' charges, and gives any maximum of the density on a bond between two like atoms of a non-metal or metalloid to those atoms.", "Electrons between the atoms, as in an electride, count as an atom's unless the density has a maximum there."], "values": {"mean_charges_e": {"Mg": 1.47, "Ru": -2.21}, "mean_basin_volumes_Å3": {"Mg": 6.6, "Ru": 31.4}}, "structure": {"cell": {"a": 6.911}, "sites": [["Mg", "12d", 0.125, 0.2059, 0.4559], ["Ru", "8c", 0.0754, 0.0754, 0.0754]], "relaxed_in": "r²SCAN", "starting_structure": "a measured one from the Crystallography Open Database"}, "ground_state": {"method": "r²SCAN", "program": "our DFT code", "energy_above_hull_meV_per_atom": 0, "magnetic_order": "none"}, "run_times": {"this_property": ["Our DFT code, r²SCAN single point with Bader charges (20 atoms, 7×7×7 k-mesh): 61 s on 4 vCPUs (AMD EPYC)."]}}